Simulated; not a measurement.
{"step": "SiClF* → SiF* + Cl*", "face": "tetragonal WSi₂(112)", "about": "Part of a network of reactions for the thermal atomic layer deposition of WSi2 on itself. The slab was cut from the crystal at rev-vdW-DF2's lattice (a = 3.226, c = 7.858 Å), and is 8.4 Å thick, with its lowest 57% of atoms held and Si outermost. In rev-vdW-DF2 it had the lowest surface energy of 19 endings of 9 low-index faces that aren't polar, each in its smallest cell, at chemical potentials midway between those of the film's equilibria with its two neighbouring solids. In rev-vdW-DF2's tests of this slab with Cl, CO and an adatom, a finer k-mesh than the energies' moved an energy of adsorption by up to 0.005 eV (0.3%), a wider cell (where the site was the same) by 0.04 eV (2.4%), and more held layers by 0.09 eV (5.5%), where the percentages are of those energies' mean size. Its outer atoms shift off their symmetric places, in patterns that lie within 0.02 eV a cell of one another. The film is taken to be this form of the crystal, though it may grow in another, or be amorphous.", "method": "Plane-wave PAW DFT in our DFT code. rev-vdW-DF2 made the structures and vibrations, from starts that learned potentials proposed, and r²SCAN+rVV10, optB88-vdW and RPBE are single points on those structures. optB88-vdW is close kin to rev-vdW-DF2, so their agreement shows little, and RPBE has no dispersion, so it binds large fragments too weakly. A star marks what is adsorbed. Each fragment is alone in its cell on a clean face, where a film that grows is crowded and rough. Energies are electronic, with no zero-point energy unless they say so. The slab is W24Si60, with its lowest 48 atoms held, in a cell of 1.24 nm² by 25 Å, with a dipole correction. Its k-mesh is 2×2 shifted for structures and 3×3 for energies, which are extrapolated from a Gaussian smearing of 0.2 eV. Each energy had a search for lower electronic states. rev-vdW-DF2's also tested for a magnet, and the other methods have spin only where it found one. Wavenumbers are with the slab held still, so by the reduced mass the stretch of a bond to one of its atoms is too low, by up to about half where that atom is much the lighter. Reactants and products are each at their lowest found, and apart, from runs that aren't among those timed here. Atoms count as bonded within 1.22 times the sum of their covalent radii plus 0.1 Å, and hollows of different stacking aren't told apart.", "search": "The learned potential PET-MAD began 18 scans and 40 guesses with the bonds half made, and refined the lowest, which it also tried at 24 other places. Another learned potential climbed from 32 copies of the lowest tops. DFT tried 2 of the lowest paths, and a lower one may exist. Moves between sites and conformers are taken to be faster than the step. One calculator jumped between all these structures, which is the likely cause of any warning on its trajectory's energy.", "known_errors": ["Against 15 barriers of small molecules on Ru, Rh, Ir and NiAl, derived from measurements (three are those of functionals that match molecular beams, one of them RPBE), the mean absolute error was 0.41 eV (46% of the mean size) in rev-vdW-DF2, 0.50 (55%) in r²SCAN+rVV10, 0.35 (39%) in optB88-vdW and 0.16 (18%) in RPBE. On average rev-vdW-DF2 put the 7 from the gas 0.56 eV (77%) too low, the 5 splittings on the surface 0.29 eV (31%) too low and the 3 recombinations 0.28 eV (22%) too high. In rev-vdW-DF2, 29 differences between them of over 0.2 eV (0.87 on average) were 58% off, and 86% had the right sign. So rev-vdW-DF2 missed our pass mark (0.2 eV and 25%, with differences under 50% off and 85% right in sign). RPBE met it. Trends between faces are barely tested. No measured case had a halogen, a precursor or a large ligand, or was on Mo or a silicide.", "A random 162 steps were searched again on PET-MAD alone, about three times as hard and from another seed. In rev-vdW-DF2 its top was over 0.1 eV lower (about 14% of a typical barrier) in 24, and that much higher in 11. Only 10 of the lower ones were converged saddles that lead to the products, and those were at most 0.5 eV lower.", "As a test of the program alone, VASP made r²SCAN+rVV10 single points on the same structures for 1099 steps of smaller fragments without spin. Its barriers differed from our DFT code's by a mean 0.004 eV (0.6% of their mean size), and by at most 0.03."], "outcome": "The top is a saddle that was converged on DFT's forces, with a negative curvature along its mode. DFT relaxations from its two sides gave the structures before and after it. Those could stop at 0.05 eV/Å, so either may be a shelf and no true minimum.", "top_above_the_reactants_eV": {"rev-vdW-DF2": 0.3, "r²SCAN+rVV10": 0.37, "optB88-vdW": 0.34, "RPBE": 0.34, "range": "0.07 eV, 21% of their mean size (0.07 eV without RPBE)"}, "reaction_energy_eV": {"rev-vdW-DF2": -0.16, "r²SCAN+rVV10": -0.21, "optB88-vdW": -0.07, "RPBE": -0.23, "range": "0.16 eV, 96% of their mean size (0.14 eV without RPBE)", "signs": "agree"}, "rates": {"about": "By transition-state theory, at kT/h over the highest in free energy of the top and the two sides, with no tunnelling, diffusion or count of equivalent paths. Where two fragments meet, a constant is per site, and is to be multiplied by both coverages. The adsorbate's atoms vibrate harmonically on a rigid slab, with imaginary modes and those under 50 cm⁻¹ raised to that, which understates the entropy of what is loosely bound.", "°C": [200, 300, 400], "forward": {"rev-vdW-DF2_zero_point_change_to_the_top_eV": -0.02, "rev-vdW-DF2_prefactor_over_the_top_at_300_°C_per_s": "2.3e+12", "log10_rate_constant_per_s": {"rev-vdW-DF2": [9.3, 9.8, 10.2], "r²SCAN+rVV10": [8.6, 9.3, 9.8], "optB88-vdW": [8.9, 9.6, 10.0], "RPBE": [8.9, 9.5, 10.0], "range": [0.7, 0.5, 0.4], "range_without_RPBE": [0.7, 0.5, 0.4]}}, "backward": {"rev-vdW-DF2_zero_point_change_to_the_top_eV": 0.0, "rev-vdW-DF2_prefactor_over_the_top_at_300_°C_per_s": "1.8e+12", "log10_rate_constant_per_s": {"rev-vdW-DF2": [7.3, 8.2, 8.8], "r²SCAN+rVV10": [6.2, 7.2, 8.0], "optB88-vdW": [7.9, 8.7, 9.2], "RPBE": [6.2, 7.3, 8.0], "range": [1.7, 1.5, 1.2], "range_without_RPBE": [1.7, 1.5, 1.2]}}}, "in_rev-vdW-DF2": {"apart": {"SiClF*": "Si to 1 Si and 1 W", "Cl*": "Cl to 1 Si", "SiF*": "Si to 4 Si and 1 W"}, "along_the_path": {"before": {"eV_against_the_top_on_the_structures_mesh": -0.28, "parting_Si2–Cl3_Å": 2.1, "bonded": "Si to 1 Si and 1 W"}, "top": {"eV_against_the_top_on_the_structures_mesh": 0.0, "parting_Si2–Cl3_Å": 2.3, "bonded": "Si to 2 Si and 1 W; Cl to 1 Si"}, "after": {"eV_against_the_top_on_the_structures_mesh": -0.59, "parting_Si2–Cl3_Å": 3.64, "bonded": "Si to 2 Si and 1 W; Cl to 1 Si"}}, "at_the_top": {"bonds_to_the_slab_Å": {"Si2–Si(s)": [2.37, 2.79], "Si2–W(s)": [2.48], "Cl3–Si(s)": [2.52]}, "own_bonds_Å": {"F1–Si2": 1.62, "Si2–Cl3": 2.3}, "bader_charge_e": -0.35, "bader_charges_e": {"F1": -0.86, "Si2": 1.17, "Cl3": -0.66}, "work_function_eV": {"clean": 4.63, "with_it": 4.8}, "d_band_centre_of_the_bonded_atoms_when_clean_eV": -0.31, "largest_move_of_a_slab_atom_Å": 0.44, "wavenumbers_cm-1": "60i 67 104 136 198 247 294 335 805", "structure_Å": "F1 0.00 0.00 2.27; Si2 0.93 -0.83 1.23; Cl3 0.51 -2.84 2.28; W(s) 0.77 -1.30 -1.19; Si(s) -0.04 1.08 -0.55; Si(s) 2.91 0.07 0.28; Si(s) -0.41 -3.17 -0.05"}}, "doubts": ["Some of these results are doubtful; see the notes after them."], "notes_on_the_results": {"doubts": ["SiF* moves distant atoms of the slab by up to 0.41 Å, so its energy may include a change of the face itself."]}, "run_times": ["a search for a fragment's poses with the learned potential PET-MAD (87 atoms): 443 s on 16 vCPUs (AMD EPYC).", "a search for a step's saddles with the learned potential PET-MAD (87 atoms): 630 s on 16 vCPUs (AMD EPYC).", "rev-vdW-DF2 search for a saddle and its ends in our DFT code, with the learned potential PET-MAD choosing the steps (87 atoms): 545 s on 16 vCPUs (AMD EPYC).", "rev-vdW-DF2 relaxation of a slab in our DFT code (84 atoms): 26 s on 16 vCPUs (AMD EPYC).", "rev-vdW-DF2 single point on a slab in our DFT code, with a search for lower electronic states, 3 runs (84 to 87 atoms): 16 to 331 s each on 16 vCPUs (AMD EPYC).", "r²SCAN+rVV10 single point on a slab in our DFT code, with a search for lower electronic states, 2 runs (84 to 87 atoms): 82 to 114 s each on 16 vCPUs (AMD EPYC).", "optB88-vdW single point on a slab in our DFT code, with a search for lower electronic states, 2 runs (84 to 87 atoms): 29 to 37 s each on 16 vCPUs (AMD EPYC).", "RPBE single point on a slab in our DFT code, with a search for lower electronic states, 2 runs (84 to 87 atoms): 19 to 31 s each on 16 vCPUs (AMD EPYC).", "searches for saddles and their ends with a learned potential, and not DFT (87 atoms): 9 s on one shared H100.", "rev-vdW-DF2 force constants of an adsorbate by finite differences in our DFT code (87 atoms): 226 s on 16 vCPUs (AMD EPYC)."]}